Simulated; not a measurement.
{"formula": "NH4H2PO2", "space_group": "Cmme", "property": "electric field gradients and quadrupole couplings", "method": {"name": "r²SCAN+rVV10", "program": "dft", "known_error": "In our tests on 74 crystals, 83 quadrupole couplings of various elements lay typically 10% from the measured ones, and within 25% four times in five, though small ones can be far off."}, "notes": ["The gradients are for atoms at rest. Vzz is the tensor's principal value of largest size. A coupling is the size of eQVzz/h, for the isotope's tabulated quadrupole moment Q (Stone, IAEA, INDC(NDS)-0833, 2021). A site's number counts its element's sites in the structure's order.", "Our tests had no ²H, and no ¹⁴N in a molecule. Where water or a CH₃, NH₃ or NH₄ group turns, a measured coupling is an average, and can be far smaller.", "The remaining notes are on the crystal's structure and ground state.", "In a crystal of molecules, the gap in r²SCAN+rVV10 was typically 35 to 45% narrower than by G₀W₀ in our tests."], "values": {"sites": {"N": {"Vzz_1e21_V_per_m2": -0.037, "asymmetry": 0.67, "Vzz_axis": "along a", "isotope": "14N", "quadrupole_coupling_size_MHz": 0.018, "highest_NQR_line_MHz": 0.017}, "H1": {"Vzz_1e21_V_per_m2": 1.65, "asymmetry": 0.0, "isotope": "2H", "quadrupole_coupling_size_MHz": 0.114, "highest_NQR_line_MHz": 0.085}, "H2": {"Vzz_1e21_V_per_m2": 2.55, "asymmetry": 0.01, "isotope": "2H", "quadrupole_coupling_size_MHz": 0.176, "highest_NQR_line_MHz": 0.133}, "P": {"Vzz_1e21_V_per_m2": 0.7, "asymmetry": 0.62}, "O": {"Vzz_1e21_V_per_m2": 7.59, "asymmetry": 0.02, "isotope": "17O", "quadrupole_coupling_size_MHz": 4.7, "highest_NQR_line_MHz": 1.41}}}, "structure": {"cell": {"a": 7.32, "b": 11.461, "c": 3.851}, "sites": [["N", "4a", 0.25, 0, 0], ["H", "8n", 0.1514, 0.25, 0.1995], ["H", "16o", 0.1676, 0.0522, 0.8453], ["P", "4g", 0, 0.25, 0.4266], ["O", "8m", 0, 0.1361, 0.6242]], "relaxed_in": "r²SCAN+rVV10", "starting_structure": "a measured one from the Crystallography Open Database"}, "ground_state": {"method": "r²SCAN+rVV10", "program": "dft", "energy_above_hull_meV_per_atom": 21, "magnetic_order": "none"}, "notes_on_the_results": {"notes": ["By Löwdin's projections, N's p orbital along the axis of Vzz holds 1.42 electrons, and the two across it 1.42 each on average. These counts move charge from anions to cations, so they compare only between sites with like neighbours, and to about 0.03 electron. In our tests an imbalance of under 0.2 electron followed the gradient poorly.", "The remaining notes are on the crystal's structure and ground state.", "Its volume ends 5% smaller than in the measured structure from which it began. The calculation leaves out thermal and zero-point expansion."]}, "run_times": {"this_property": ["r²SCAN+rVV10 single point with electric field gradients (20 atoms, 250 k-points): 5 s on 16 vCPUs (AMD EPYC).", "r²SCAN+rVV10 single point (20 atoms, 250 k-points): 6 s on 16 vCPUs (AMD EPYC).", "Together these used 2.9 vCPU-minutes."]}}